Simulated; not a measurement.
{"formula": "Ba2SiSe2S2", "space_group": "P2_1/m", "property": "spin–orbit splittings at the band edges", "method": {"name": "r²SCAN with spin–orbit coupling", "program": "dft", "known_error": "In our tests on 11 semiconductors with no atom heavier than tellurium, r²SCAN's split-off energies were typically 5% under the measured ones (in Carrier and Wei, arXiv:cond-mat/0403409), while its gaps are usually too narrow, and its spin splittings have had only one test against measurement (Sakano et al., arXiv:1205.3005)."}, "notes": ["The bands, and so the gap, were made self-consistent with spin–orbit coupling, with no atom moved.", "The crystal has an inversion, which with time reversal keeps every level twofold, so no band's spins are split.", "Coordinates of k are in the reciprocal axes of the conventional cell.", "The remaining notes are on the crystal's structure and ground state.", "The gap in r²SCAN+rVV10 is typically 20 to 30% too narrow, by our tests."], "structure": {"cell": {"a": 6.851, "b": 6.801, "c": 9.001, "beta": 108.96}, "sites": [["Ba", "2e", 0.208, 0.25, 0.0418], ["Ba", "2e", 0.2745, 0.25, 0.5724], ["Si", "2e", 0.8013, 0.25, 0.2127], ["Se", "2e", 0.5938, 0.25, 0.3654], ["Se", "2e", 0.6426, 0.25, 0.9467], ["S", "4f", 0.0025, 0.502, 0.7304]], "relaxed_in": "r²SCAN+rVV10", "starting_structure": "a calculated one from the Open Quantum Materials Database"}, "values": {"r²SCAN_gap_without_the_coupling_eV": 3.2, "r²SCAN_gap_with_the_coupling_eV": 3.16, "valence_top_at": "Γ", "conduction_bottom_at": "near k = (0.5, 0.33, 0)", "valence_spin_splitting_meV": 0, "valence_spin_splitting_coefficient_α_eV_Å": 0, "conduction_spin_splitting_meV": 0, "conduction_spin_splitting_coefficient_α_eV_Å": 0}, "ground_state": {"method": "r²SCAN+rVV10", "program": "dft", "energy_above_hull_meV_per_atom": 0, "magnetic_order": "none"}, "notes_on_the_results": {"notes": ["Without the coupling, neither edge is a threefold level that lies clear of the other bands, so no split-off energy is given."]}, "run_times": {"this_property": ["r²SCAN single point, 2 runs (14 atoms): 11 s (24 k-points) and 19 s (96 k-points) on 4 vCPUs (AMD EPYC).", "r²SCAN single point with band energies (14 atoms, 24 k-points, bands at 85 k-points): 15 s on 16 vCPUs (AMD EPYC).", "r²SCAN single point with band energies, 2 runs (14 atoms, 24 k-points): 14 s (bands at 10 k-points) and 29 s (bands at 31 k-points) on 4 vCPUs (AMD EPYC).", "r²SCAN+SOC single point with band energies (14 atoms, 24 k-points, with a search for the band edges over many further k-points): 24 s on 16 vCPUs (AMD EPYC).", "Together these used 15 vCPU-minutes."]}}